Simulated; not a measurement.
{"formula": "Lu3Cu3Ga8", "space_group": "Immm", "property": "optical response and colour of a metal", "method": {"name": "r²SCAN", "program": "dft", "known_error": "In our tests on 21 metals, its reflectance near 633 nm missed the measured one by 4 percentage points in the median, but by 19 to 28 in copper, TiN and AuAl₂, and in an earlier test by 38 in VN."}, "notes": ["The spectrum is that of independent particles, without local fields or spin–orbit coupling. The free electrons' damping isn't calculated, but taken as 0.1 eV. The transitions between bands are smeared by 0.1 eV, and their lifetimes, which would smooth peaks and dips, are left out.", "A reflectance is a flat surface's at normal incidence, and the colour is that of its mirror reflection in daylight. They and ε are means over polarisations. The film is free-standing and has that mean ε, and the sunlight is AM1.5G. The sphere is far smaller than the wavelength, and a value for a range is a mean over photon energy.", "r²SCAN puts the filled d bands of Cu too high, so any transitions from them begin too low, in a true metal by some tenths of an eV.", "The lowest plasmon is taken as the first energy at which ε₁ rises through zero with an ε₂ under 2, or under 5 if that zero is sharp. The strongest peak of energy loss can lie far higher. Over 8 eV ε₁ often grazes zero, so the plasmon can be many eV wide, and another zero could have counted. Its energy hasn't been tested against measurement."], "values": {"unscreened_plasma_energy_of_free_electrons_eV": 3.21, "least_unscreened_plasma_energy_over_polarisations_eV": 3.09, "polarisation_of_plasmon_and_onset": "along a", "lowest_plasmon_eV": 14.84, "interband_onset_eV": null, "reflectance_percent": {"450 nm": 59, "550 nm": 60, "633 nm": 60, "650 nm": 60}, "permittivity_at_633_nm": {"ε1": 2.9, "ε2": 33}, "interband_ε2": {"0.5 eV": 65, "0.75 eV": 40, "1 eV": 36, "1.25 eV": 42, "1.5 eV": 35, "2 eV": 33, "3 eV": 21, "5 eV": 7.9}, "colour_CIELAB": {"L*": 82, "a*": 1, "b*": 1, "C*": 1}, "sunlight_absorbed_by_an_opaque_piece_percent": 39, "daylight_through_a_10_nm_film_percent": 15, "width_of_hyperbolic_range_eV": 0.0, "absorption_of_a_small_sphere_in_water_um2_per_um3": {"400 to 700 nm": 10, "700 to 1350 nm": 3.6}, "mean_interband_ε2_from_800_to_2500_nm": 41}, "structure": {"cell": {"a": 4.152, "b": 9.309, "c": 12.066}, "sites": [["Lu", "2a", 0, 0, 0], ["Lu", "4i", 0, 0, 0.3024], ["Cu", "2d", 0.5, 0, 0.5], ["Cu", "4h", 0, 0.1851, 0.5], ["Ga", "8l", 0, 0.2903, 0.1304], ["Ga", "8l", 0, 0.3654, 0.3463]], "relaxed_in": "r²SCAN", "starting_structure": "a calculated one from the Materials Project"}, "ground_state": {"method": "r²SCAN", "program": "dft", "energy_above_hull_meV_per_atom": 1, "magnetic_order": "none"}, "notes_on_the_results": {"notes": ["The free electrons' plasma energy is 3.21 eV (3.4 along a, 3.1 along b and 3.1 along c). The plasmon is given for light polarised along a, where the crystal conducts best. That polarisation's ε₁ first rises through zero at 0.93 eV, but with an ε₂ of 34 that is too damped to count as a plasmon. The lowest zero that is sharp, or has little loss, is the plasmon at 14.84 eV.", "For light polarised along a, the ε₂ of the transitions between bands is already over 1 at 0.3 eV, the lowest energy that is looked at, so no onset is given. A clear window, in which it stays under 1 just above the plasmon, is looked for only where the plasmon lies under 5 eV.", "At 633 nm, by axis, ε is 6.0 + 30i along a, −3.1 + 33i along b and 5.7 + 36i along c. Depending on the polarisation, it reflects 57% along a, 63% along b and 60% along c, a contrast of 6 points.", "The absorption of a small sphere of it in water has no strong, clear peak between 0.5 and 5 eV, but rises to 66 μm² per μm³ by 5 eV. The sphere's plasmon needs ε₁ near −3.5 and a small ε₂.", "From 1.81 eV to 2.52 eV, ε₁ is negative for one polarisation and positive for another, and that is the widest of several such stretches. But to count as hyperbolic it has to be larger in size than ε₂ in both, and no such range is 0.05 eV wide. Within that stretch it comes nearest at 2.03 eV, where ε is 4.5 + 29i along a, −4.6 + 31i along b and 2.5 + 36i along c."]}, "run_times": {"this_property": ["r²SCAN single point with independent-particle optics (14 atoms, 288 k-points, 144-point k-mesh for the optics, 205 bands, k·p interpolation between the k-points): 3.0 min on 4 vCPUs (AMD EPYC)."]}}